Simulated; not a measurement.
{"formula": "CoRhTaO6", "space_group": "P4_2nm", "property": "magnetic ground state among collinear orders", "method": {"name": "r²SCAN+U (U = 2.3 eV on Co)", "program": "dft", "known_error": "On oxides and halides with a U in our tests, it told rightly whether a magnet has a net moment or is an antiferromagnet in 158 of 184, missed measured ordered moments by 0.3 μB on average, and gave an order to 10 of 11 that really have none. Its competing phases and elements may have used any of our builds. Put on one zero, their energies agreed within 0.13 meV per atom in nine of ten, but about one magnetic run in fifty ended in another state."}, "notes": ["The moments are spins alone, and a site's is that within a sphere whose radius is about 0.4 of its atom's shortest bond. That holds only a third to three quarters of a 4d or 5d ion's spin.", "A label such as O1 counts that element's sites, in the structure's order.", "The values with spin–orbit coupling rest on a further run, with no atom moved and the spins started along c. All the others leave it out.", "The magnetic orders were compared without spin–orbit coupling, which is strong on Rh, and can change which is lowest."], "caution": "Some of these results are doubtful; see the notes after them.", "values": {"magnetic_order": "ferromagnetic", "kind_of_order_is_decided_in_this_method": false, "net_moment_μB_per_formula_unit": 1.0, "magnetisation_T": 0.13, "site_moments_μB": {"Co": 0.03, "Rh": 0.45, "O1": 0.07, "O2": 0.09, "O3": 0.04}, "spin_polarisation_at_fermi_level_percent": -100, "whole_band_gap_of_the_insulating_spin_eV": 1.59, "with_spin_orbit": {"sizes_of_spin_moments_μB": {"Rh": 0.44}, "net_spin_moment_μB_per_formula_unit": 0.99}, "without_it_on_the_same_k_points": {"sizes_of_spin_moments_μB": {"Rh": 0.44}, "net_spin_moment_μB_per_formula_unit": 1.0}, "list_of_orders": [{"order": "parallel spins", "energy_meV_per_magnetic_atom": 0}, {"order": "spins opposed in half of the Rh–Rh pairs at 4.56 Å and half at 5.51 Å", "energy_meV_per_magnetic_atom": 10.1}, {"order": "spins opposed in none of the Rh–Rh pairs at 4.56 Å and half at 5.51 Å", "energy_meV_per_magnetic_atom": 10.4}, {"order": "spins opposed in all of the Rh–Rh pairs at 4.56 Å and half at 5.51 Å", "energy_meV_per_magnetic_atom": 11.5}]}, "structure": {"cell": {"a": 4.562, "c": 8.93}, "sites": [["Co", "2a", 0, 0, 0], ["Rh", "2a", 0, 0, 0.3361], ["Ta", "2a", 0, 0, 0.6616], ["O", "4c", 0.1913, 0.1913, 0.1632], ["O", "4c", 0.1947, 0.1947, 0.8364], ["O", "4c", 0.2084, 0.2084, 0.5058]], "relaxed_in": "r²SCAN+U (U = 2.3 eV on Co)", "starting_structure": "a calculated one from the Alexandria database"}, "ground_state": {"method": "r²SCAN+U", "program": "dft", "energy_above_hull_meV_per_atom": 78}, "notes_on_the_results": {"notes": ["By their coarse meshes of k-points, the list's energies can be several meV off.", "The polarisation is averaged over about 0.1 eV, and is negative since it favours the minority spin.", "The magnetic order is undecided, since the orders that were compared may have ended in different structures or states. The values are for the one that ends lowest.", "This is the lowest state found from 28 collinear starts. The list's distances and energies, per Rh, are from rougher runs with fewer k-points, on one structure close to the final one. The list leaves out further states.", "It is a half-metal, with its gap in the majority spin.", "The crystal comes out as a metal with its U, which suits insulators: a U favours moments, and an order of charges or orbitals that would open a gap can be missed."]}}